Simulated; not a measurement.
{"formula": "Ti7W6O30", "space_group": "P1", "property": "magnetic ground state among collinear orders", "method": {"name": "r²SCAN+U (U = 1.4 eV on Ti and 3 eV on W)", "program": "dft", "known_error": "On oxides and halides with a U in our tests, it told rightly whether a magnet has a net moment or is an antiferromagnet in 158 of 184, missed measured ordered moments by 0.3 μB on average, and gave an order to 10 of 11 that really have none. Its competing phases and elements may have used one too. Put on one zero, their energies agreed within 0.13 meV per atom in nine of ten, but about one magnetic run in fifty ended in another state."}, "notes": ["The moments are spins alone, and a site's is that within a sphere whose radius is about 0.4 of its atom's shortest bond. That holds only a third to three quarters of a 4d or 5d ion's spin.", "A label such as W8 counts that element's sites, in the structure's order.", "The values with spin–orbit coupling rest on a further run, with no atom moved and the spins started along c. All the others leave it out.", "The magnetic orders were compared without spin–orbit coupling, which is strong on W, and can change which is lowest.", "With a U, an order of the d orbitals can distort a crystal far more than it really does."], "caution": "Some of these results are doubtful; see the notes after them.", "structure": {"cell": {"a": 5.133, "b": 8.924, "c": 23.068, "alpha": 90.03, "beta": 90.24, "gamma": 90.04}, "sites": [["Ti", "1a", 0, 0, 0], ["Ti", "1a", 0, 0.0005, 0.6801], ["Ti", "1a", 0.0003, 0.6697, 0.9692], ["Ti", "1a", 0.0084, 0.9928, 0.2695], ["Ti", "1a", 0.4969, 0.1686, 0.7055], ["Ti", "1a", 0.4981, 0.503, 0.8777], ["Ti", "1a", 0.4994, 0.1627, 0.2947], ["Ti", "1a", 0.5004, 0.1697, 0.9693], ["Ti", "1a", 0.4997, 0.4997, 0.6805], ["Ti", "1a", 0.5002, 0.5, 0.9999], ["Ti", "1a", 0.508, 0.4944, 0.27], ["Ti", "1a", 0.9963, 0.6699, 0.7059], ["Ti", "1a", 0.9984, 0.0031, 0.8778], ["Ti", "1a", 0.9995, 0.6616, 0.2951], ["W", "1a", 0.0003, 0.3306, 0.4876], ["W", "1a", 0.0034, 0.3301, 0.1891], ["W", "1a", 0.0035, 0.9991, 0.3958], ["W", "1a", 0.4966, 0.1638, 0.0985], ["W", "1a", 0.4971, 0.8353, 0.7917], ["W", "1a", 0.4996, 0.1647, 0.5786], ["W", "1a", 0.5, 0.8306, 0.4875], ["W", "1a", 0.501, 0.4965, 0.3966], ["W", "1a", 0.5041, 0.8299, 0.1888], ["W", "1a", 0.9972, 0.3349, 0.7915], ["W", "1a", 0.9968, 0.6623, 0.5793], ["W", "1a", 0.9971, 0.6634, 0.0984], ["O", "1a", 0.0783, 0.8257, 0.6418], ["O", "1a", 0.0916, 0.8223, 0.035], ["O", "1a", 0.0998, 0.1606, 0.4358], ["O", "1a", 0.1097, 0.1732, 0.8313], ["O", "1a", 0.1674, 0.4884, 0.2389], ["O", "1a", 0.1759, 0.8236, 0.2385], ["O", "1a", 0.1781, 0.1592, 0.2395], ["O", "1a", 0.1856, 0.5455, 0.0352], ["O", "1a", 0.1877, 0.4725, 0.8307], ["O", "1a", 0.1908, 0.5492, 0.6413], ["O", "1a", 0.1983, 0.8619, 0.8313], ["O", "1a", 0.2041, 0.4596, 0.4357], ["O", "1a", 0.2113, 0.8651, 0.4369], ["O", "1a", 0.2197, 0.1304, 0.6411], ["O", "1a", 0.2238, 0.1374, 0.0355], ["O", "1a", 0.2773, 0.0326, 0.9345], ["O", "1a", 0.2842, 0.0267, 0.3337], ["O", "1a", 0.2875, 0.7036, 0.5386], ["O", "1a", 0.3012, 0.2959, 0.5385], ["O", "1a", 0.303, 0.6945, 0.1364], ["O", "1a", 0.3045, 0.3034, 0.1374], ["O", "1a", 0.3126, 0.6133, 0.3333], ["O", "1a", 0.3136, 0.6261, 0.9339], ["O", "1a", 0.3152, 0.3348, 0.7349], ["O", "1a", 0.3369, 0.6774, 0.7353], ["O", "1a", 0.3378, 0.9949, 0.7351], ["O", "1a", 0.389, 0.001, 0.1366], ["O", "1a", 0.4018, 0.001, 0.5369], ["O", "1a", 0.4051, 0.3481, 0.934], ["O", "1a", 0.419, 0.3341, 0.3339], ["O", "1a", 0.5795, 0.3258, 0.6416], ["O", "1a", 0.5913, 0.3224, 0.0351], ["O", "1a", 0.5993, 0.6602, 0.4381], ["O", "1a", 0.6097, 0.6733, 0.8314], ["O", "1a", 0.6678, 0.9884, 0.2387], ["O", "1a", 0.6758, 0.3237, 0.239], ["O", "1a", 0.6782, 0.659, 0.2392], ["O", "1a", 0.6856, 0.0456, 0.0353], ["O", "1a", 0.6871, 0.9728, 0.831], ["O", "1a", 0.691, 0.048, 0.6416], ["O", "1a", 0.6988, 0.362, 0.8311], ["O", "1a", 0.6991, 0.3652, 0.4368], ["O", "1a", 0.7128, 0.9577, 0.4365], ["O", "1a", 0.7178, 0.6313, 0.6415], ["O", "1a", 0.7239, 0.6372, 0.0355], ["O", "1a", 0.7771, 0.5326, 0.9345], ["O", "1a", 0.7827, 0.5276, 0.3341], ["O", "1a", 0.7888, 0.796, 0.5383], ["O", "1a", 0.7963, 0.2019, 0.5394], ["O", "1a", 0.8022, 0.1948, 0.1366], ["O", "1a", 0.8054, 0.8034, 0.1372], ["O", "1a", 0.8122, 0.1119, 0.3336], ["O", "1a", 0.8138, 0.1263, 0.9341], ["O", "1a", 0.8149, 0.8349, 0.7353], ["O", "1a", 0.8372, 0.4949, 0.7348], ["O", "1a", 0.8377, 0.1776, 0.7351], ["O", "1a", 0.8892, 0.501, 0.1366], ["O", "1a", 0.9011, 0.5006, 0.5393], ["O", "1a", 0.9048, 0.8482, 0.9341], ["O", "1a", 0.9204, 0.8341, 0.3337]], "relaxed_in": "r²SCAN+U (U = 1.4 eV on Ti and 3 eV on W)", "starting_structure": "a calculated one from the Materials Project"}, "values": {"magnetic_order": "ferrimagnetic", "kind_of_order_is_decided_in_this_method": false, "net_moment_μB_per_formula_unit": 0.5, "magnetisation_T": 0.011, "site_moments_μB": {"W8": 0.12, "W6": 0.12, "W7": -0.47, "W1": 0.82, "W9": -0.83, "W2": 0.84, "O48": 0.04, "O19": -0.06, "O18": 0.04, "O49": -0.07, "O58": -0.05, "O13": 0.04, "O42": -0.06, "O43": 0.04, "O12": -0.07, "O3": -0.05, "O27": 0.04, "O57": -0.04}, "with_spin_orbit": {"sizes_of_spin_moments_μB": {"W": {"from": 0.0, "to": 0.81}}, "net_spin_moment_μB_per_formula_unit": 0.49}, "without_it_on_the_same_k_points": {"sizes_of_spin_moments_μB": {"W": {"from": 0.0, "to": 0.84}}, "net_spin_moment_μB_per_formula_unit": 0.5}, "list_of_orders": [{"order": "parallel spins", "energy_meV_per_magnetic_atom": 0}, {"order": "spins opposed in none of the W–W pairs at 5.15 Å, none at 6.88 Å and all at 16.14 Å", "energy_meV_per_magnetic_atom": 0.0}, {"order": "spins opposed in none of the W–W pairs at 5.15 Å, all at 6.88 Å and all at 16.14 Å", "energy_meV_per_magnetic_atom": 4.1}, {"order": "the ground state's order (spins opposed in 2/3 of the W–W pairs at 5.15 Å, none at 6.88 Å and none at 16.14 Å)", "energy_meV_per_magnetic_atom": 35}]}, "ground_state": {"method": "r²SCAN+U", "program": "dft", "energy_above_hull_meV_per_atom": 68}, "notes_on_the_results": {"notes": ["By their coarse meshes of k-points, the list's energies can be several meV off.", "The crystal's relaxation began in space group P3 with 43 atoms in the primitive cell, and didn't keep that symmetry.", "The magnetic order is undecided, since the lowest states are too close to rank with confidence. One of them has opposed spins and no net moment, and the values are for another. Spins are opposed in all of the W1–W7 pairs at 5.15 Å and in all of the W2–W9 pairs at 5.15 Å.", "This is the lowest state found from 18 collinear starts. The list's distances and energies, per magnetic atom, are from rougher runs with fewer k-points, on the structure relaxed from parallel spins. With the two compared states relaxed and with the full k-points, this state lies 130 meV per magnetic atom below parallel spins. The list leaves out further states, from +131 up. The atoms that count as magnetic here are 1/3 of the W.", "This order ends lower than in the list, after a relaxation that shifts atoms by up to 0.09 Å.", "This order drops a symmetry axis through the W ions, whose partly filled d level can then take a filling of its orbitals that parallel spins may have missed. So its difference from parallel spins may not be a coupling of the spins, and the order is in doubt.", "The electrons with a U may settle in several states, and this is the lowest that a search found in this cell. The orbitals with a U have less symmetry than the starting structure, and the atoms were free to follow.", "The ground state's Fermi level lies about 1.0 eV above a gap of about 1.6 eV, with 8 electrons between them for every 86 atoms.", "The crystal comes out as a metal with its U, which suits insulators: a U favours moments, and an order of charges or orbitals that would open a gap can be missed."]}}